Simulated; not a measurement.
{"formula": "RbNbMoO6", "space_group": "P3", "property": "band gap", "method": {"name": "HSE06, without phonons or spin–orbit coupling, but for the values that name the coupling", "program": "dft"}, "notes": ["HSE06's band edges were sought on its k-mesh, at points where the ground state's bands lie at or near their edges, and where its own levels pointed to a narrower gap. So a place that symmetry doesn't fix is usually taken from those bands, and is only rough.", "Coordinates of k are in the reciprocal axes of the conventional cell."], "values": {"band_gap_eV": 4.63, "gap_type": "indirect", "valence_top_at": "Γ", "conduction_bottom_at": "M", "least_direct_gap_eV": 4.71, "least_direct_gap_at": "near k = (0.33, 0.33, 0.2)", "band_gap_with_spin_orbit_eV": 4.59}, "structure": {"cell": {"a": 5.289, "c": 6.197}, "sites": [["Rb", "1a", 0, 0, 0], ["Nb", "1b", "1/3", "2/3", 0.4475], ["Mo", "1c", "2/3", "1/3", 0.5379], ["O", "3d", 0.4019, 0.0041, 0.6743], ["O", "3d", 0.4073, 0.3917, 0.317]], "relaxed_in": "r²SCAN", "starting_structure": "a calculated one from the Alexandria database"}, "ground_state": {"method": "r²SCAN", "program": "dft", "energy_above_hull_meV_per_atom": 47, "band_gap_eV": 3.59, "magnetic_order": "none"}, "notes_on_the_results": {"notes": ["The gap with spin–orbit coupling is HSE06's, less the 0.04 eV that the coupling takes from the gap in r²SCAN on this structure."], "on_the_method": {"known_error": "In our tests on 35 oxides of early transition metals to which it gave over 4 eV, HSE06's gap was always wider than the measured one, mostly an edge of absorption, by 1.0 eV on average."}}, "run_times": {"this_property": ["HSE06 single point with band energies (9 atoms, 36 k-points, bands at 6 k-points): 16 s on 16 vCPUs (Intel Xeon).", "r²SCAN+SOC single point with band energies (9 atoms, 72 k-points, with a search for the band edges over many further k-points): 13 s on 16 vCPUs (Intel Xeon).", "Together these used 7.7 vCPU-minutes.", "Of these, the runs added for a study of the band edges with spin–orbit coupling (methods run: r²SCAN+SOC) used 3.5 vCPU-minutes.", "A calculation may also rest on runs that weren't added for it."]}}